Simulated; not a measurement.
{"formula": "Zr2CrPt9", "space_group": "P4/mmm", "property": "magnetocrystalline anisotropy and orbital moments", "method": {"name": "r²SCAN with spin–orbit coupling, by second variation with a local stand-in for r²SCAN's exchange–correlation kernel in the spins' response", "program": "dft", "known_error": "On 20 ferromagnetic metals in our tests, given their measured structures and orders, it had the measured easy direction for 15 and the anisotropy constant within a factor of two for 10, but another order can reverse its sign."}, "notes": ["These values belong to the calculated collinear order, which may well not be the real one, and another order would have others.", "Orbital moments are means over a site's atoms, within atomic spheres, in second variation, and positive where parallel to the atom's spin.", "With so heavy an element, second variation can be a third off a self-consistent result.", "The finest k-mesh has 5,400 points, with 111 empty bands and a smearing of 0.1 eV.", "The anisotropy is for 0 K, and includes the dipolar energy. We haven't tested the orbital moments against measurements.", "An element's sites are numbered as they come in the structure.", "The remaining notes are on the crystal's structure and ground state.", "r²SCAN puts the magnetic metals Cr, Fe and Co too low in energy beside many of their compounds, so one that has been made can seem unstable, most of all where that element is among its competing phases.", "r²SCAN can give a metal moments that are too large, or that the real one lacks, and can choose the wrong order."], "caution": "The crystal's structure or ground state is in some doubt; see the notes after the results.", "structure": {"cell": {"a": 3.987, "c": 11.954}, "sites": [["Zr", "2g", 0, 0, 0.3277], ["Cr", "1a", 0, 0, 0], ["Pt", "1c", 0.5, 0.5, 0], ["Pt", "2e", 0, 0.5, 0.5], ["Pt", "2h", 0.5, 0.5, 0.332], ["Pt", "4i", 0, 0.5, 0.1636]], "relaxed_in": "r²SCAN", "starting_structure": "a calculated one from the Alexandria database"}, "values": {"anisotropy_constant_MJ_per_m3": -0.19, "anisotropy_energy_meV_per_magnetic_atom": -0.23, "easy_plane_at_right_angles_to": "c", "direction_is_clear_of_the_k_point_error": true, "field_that_turns_it_out_of_the_plane_T": 2.3, "spin_magnetisation_T": 0.21, "orbital_moments_μB": {"spins along c": {"Zr": -0.008, "Cr": 0.053, "Pt1": 0.069, "Pt3": -0.004}, "spins along [110]": {"Zr": -0.009, "Cr": 0.065, "Pt1": 0.054, "Pt3": 0.002}}}, "ground_state": {"method": "r²SCAN", "program": "dft", "energy_above_hull_meV_per_atom": 8, "magnetic_order": "ferromagnetic", "kind_of_order_is_decided_in_this_method": false}, "notes_on_the_results": {"notes": ["Spin–orbit coupling is added to the collinear state by second variation. In r²SCAN the spin moments within atomic spheres are Cr 3.40, Pt1 −0.06 μB.", "The spins lie in the plane at right angles to c. Along c they cost 0.226 meV per magnetic atom more, so K = −0.190 MJ/m³, to within about 0.087 from the k-points and their smearing.", "In meV per magnetic atom, the energy along [110] less that along c is made of −0.172 from spin–orbit coupling in second variation and −0.054 from the dipolar fields of every atom's moment (without a sample's shape). Half the change in each element's spin–orbit energy is Zr −0.023, Cr +0.148, Pt −0.316. That splits what two elements cause together equally between them, and would add up to the first part if second order were exact.", "As a magnet it has no easy axis, and so no magnetic hardness.", "The remaining notes are on the crystal's structure and ground state.", "The magnetic order is undecided, since the lowest states are too close to rank with confidence."]}, "run_times": {"this_property": ["r²SCAN single point with force-theorem magnetic anisotropy (12 atoms, 200 k-points, spin-polarised): 2.2 min on 4 vCPUs (Intel Xeon).", "r²SCAN single point with force-theorem magnetic anisotropy, 2 runs (12 atoms, 200 k-points, spin-polarised): 61 s (1,600-point k-mesh for the non-self-consistent bands) and 5.0 min (5,400-point k-mesh for the non-self-consistent bands) on 16 vCPUs.", "pymatgen, Ewald sums of magnetic dipoles: 1 s on 4 vCPUs (AMD EPYC).", "Together these used 1.8 vCPU-hours."]}}